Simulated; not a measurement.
{"formula": "C8H10Cu2F4N4O2", "space_group": "P2_1/c", "property": "relaxed structure and formation energy", "method": {"name": "r²SCAN+rVV10", "program": "dft", "known_error": "On molecular and organic crystals with hydrogen in our tests, none with a Hubbard U, it put 14 formation energies 0.1 eV per atom below their measured enthalpies, and made volumes 5% too small, on average. Its competing phases and elements may have used any of our builds. Put on one zero, their energies agreed within 0.13 meV per atom in nine of ten, but about one magnetic run in fifty ended in another state."}, "notes": ["The hull is built from a list of measured and predicted phases of these elements, in the same method. Most of those were relaxed by a learned potential and then loosely by DFT, which in a few left the potential's cell as it was.", "In our tests the cohesive energies of 22 transition metals missed by 0.4 eV per atom on average, and a compound carries its elements' errors in proportion.", "The formation energy leaves out zero-point energy, which matters with so much hydrogen.", "An organic compound can lie far above the hull and still keep, since its bonds change only over high barriers.", "The groups are judged by their atoms' distances, and leave out bonds to metals.", "A label such as C1 counts that element's sites, in the structure's order.", "The formation energy is relative to fcc Cu, graphite, O₂ molecules, N₂ molecules, H₂ molecules and F₂ molecules.", "Our list of phases has no other structure of this formula, so none was compared.", "r²SCAN binds monovalent Cu in oxides too weakly against divalent Cu and the metal, by about 0.1 eV for each Cu atom in our test against measurement. So it makes Cu₂O unstable against CuO and Cu, though the real one is stable.", "Without a U, the gap in r²SCAN+rVV10 of a compound with moments on an open d shell can be several times too narrow.", "r²SCAN+rVV10 can choose the wrong magnetic order, or give one to a crystal that really has none."], "values": {"formation_energy_eV_per_atom": -0.573, "energy_above_hull_meV_per_atom": 200, "cohesive_energy_eV_per_atom": 4.63, "band_gap_eV": 1.37, "gap_is_direct": true, "least_direct_gap_eV": 1.37, "density_g_per_cm3": 2.43, "volume_Å3_per_atom": 9.04, "magnetic_order": "antiferromagnetic", "kind_of_order_is_decided_in_this_method": true, "net_moment_μB_per_formula_unit": 0.0, "covalent_groups_of_non_metals_per_formula_unit": {"C8H6N4": 1, "H2O": 2}, "dimensions_of_bonding": 1, "is_polar": false, "nearest_neighbours_Å": {"O–H": 1.0, "C–H": 1.08, "C–N": 1.33, "H–F": 1.52, "Cu–F": 1.9}, "neighbours": {"Cu": "3 F (1 at 1.90, 1 at 1.94 and 1 at 2.35 Å), 1 O at 1.96 Å and 2 N at 2.00 and 2.37 Å [CuF₃ON₂ octahedron, uneven bonds, angles 76 to 99°]", "C1 and C2": "1 H at 1.08 Å, 1 N at 1.33 to 1.34 Å and 1 C at 1.38 to 1.39 Å (N–C–C 121°)", "C3": "1 H at 1.08 Å and 2 C at 1.38 and 1.39 Å (C–C–C 117°)", "C4": "2 N at 1.33 and 1.34 Å (125° apart) and 1 C at 1.48 Å", "O": "2 H at 1.00 Å (107° apart) and 1 Cu at 1.96 Å", "N1": "2 C at 1.33 Å (118° apart) and 1 Cu at 2.37 Å", "N2": "2 C at 1.34 Å (118° apart) and 1 Cu at 2.00 Å", "H1 and H2": "1 O at 1.00 Å, facing 1 F at 1.52 to 1.57 Å (O–H···F 176°)", "H3, H4 and H5": "1 C at 1.08 Å", "F1": "1 H at 1.57 Å (bonded to another atom) and 2 Cu at 1.94 and 2.35 Å (Cu–F–Cu 100°)", "F2": "1 H at 1.52 Å (bonded to another atom) and 1 Cu at 1.90 Å"}, "shortest_distances_of_other_pairs_Å": {"Cu–Cu": 3.3}, "lowest_mixture_of_other_formulas": [{"formula": "NH4HF2", "space_group": "Pmna", "share_of_atoms": 0.533, "formation_energy_eV_per_atom": -1.183, "structure_is_from": "the Materials Project"}, {"formula": "C", "share_of_atoms": 0.233}, {"formula": "CO2", "space_group": "Pa-3", "share_of_atoms": 0.1, "formation_energy_eV_per_atom": -1.384, "structure_is_from": "the Materials Project"}, {"formula": "N2", "space_group": "P4_2/mnm", "share_of_atoms": 0.067, "formation_energy_eV_per_atom": -0.047, "structure_is_from": "the Materials Project"}, {"formula": "Cu", "share_of_atoms": 0.067}], "energy_above_that_mixture_meV_per_atom": 200}, "measured": ["Measured at an unlisted temperature: a = 8.066 Å, b = 7.611 Å, c = 10.307 Å and β = 115.18° (Marino et al., Inorganic Chemistry, 2012; COD 4328824). The relaxed volume is 5.3% smaller. In the measured cell, the relaxed fractional coordinates put every atom but H within 0.12 Å of its measured place, and every H within 0.28 Å. A measured place of H is often rough, above all where it was found with X-rays, which hardly see H and put it too near the atom that it is bonded to.", "Measured: volume 9.54 Å³/atom (293 K, diffraction)."], "structure": {"cell": {"a": 7.935, "b": 7.521, "c": 10.134, "beta": 116.3}, "sites": [["Cu", "4e", 0.1141, 0.0986, 0.4183], ["C", "4e", 0.2826, 0.5617, 0.6827], ["C", "4e", 0.3912, 0.1149, 0.7297], ["C", "4e", 0.4312, 0.6099, 0.653], ["C", "4e", 0.4856, 0.524, 0.9247], ["O", "4e", 0.1053, 0.6287, 0.2725], ["N", "4e", 0.3112, 0.5168, 0.8183], ["N", "4e", 0.3639, 0.072, 0.5935], ["H", "4e", 0.0777, 0.7209, 0.3308], ["H", "4e", 0.1263, 0.5149, 0.3284], ["H", "4e", 0.1386, 0.5599, 0.5982], ["H", "4e", 0.2677, 0.1539, 0.7421], ["H", "4e", 0.4089, 0.642, 0.5424], ["F", "4e", 0.0381, 0.6427, 0.9315], ["F", "4e", 0.1714, 0.1557, 0.9183]], "relaxed_in": "r²SCAN+rVV10", "before_relaxation": {"source": "a measured one from the Crystallography Open Database", "space_group": "P2_1/c", "cell": {"a": 8.066, "b": 7.611, "c": 10.307, "beta": 115.18}, "sites": [["Cu", "4e", 0.1129, 0.0974, 0.4188], ["C", "4e", 0.2921, 0.5557, 0.6906], ["C", "4e", 0.3914, 0.1098, 0.7271], ["C", "4e", 0.4369, 0.6032, 0.6601], ["C", "4e", 0.4866, 0.5231, 0.9258], ["O", "4e", 0.0934, 0.6227, 0.2739], ["N", "4e", 0.3169, 0.5136, 0.8235], ["N", "4e", 0.3647, 0.0696, 0.5927], ["H", "4e", 0.071, 0.708, 0.331], ["H", "4e", 0.11, 0.515, 0.323], ["H", "4e", 0.1744, 0.5529, 0.6168], ["H", "4e", 0.2917, 0.143, 0.7445], ["H", "4e", 0.4194, 0.6297, 0.5671], ["F", "4e", 0.0391, 0.6381, 0.9345], ["F", "4e", 0.1685, 0.1626, 0.9168]]}}, "notes_on_the_results": {"notes": ["DFT reaches this structure both by itself and after a learned potential has taken the relaxation's first steps. No distortion of lower symmetry was looked for, except any that an order of spins or orbitals brings, so the crystal may be unstable against one.", "Its volume ends 5% smaller than in the measured structure from which it began. The calculation leaves out thermal and zero-point expansion.", "Through its 1 O, 2 N and 3 F, Cu shares an edge with 1 Cu. That count leaves out C.", "The strongest bonds, judged by their lengths, form chains, and the shortest contact between those is H–F at 1.52 Å. Between atoms other than H it is O–F at 2.52 Å.", "The relaxed crystal is itself among the listed phases, and the Materials Project or the COD lists a sample in its space group.", "The band gap is direct, at Γ. The valence bands are as high at the zone-boundary point k = (0, 0, 0.5), to within 0.01 eV. Here k is in the reciprocal axes of the conventional cell."]}, "run_times": {"relaxation_and_ground_state": ["The learned potential PET-MAD, first guess at the structure, which DFT may not use (60 atoms): 17 s on 4 vCPUs (Intel Xeon).", "r²SCAN+rVV10 single point, 19 runs: from 7 s (60 atoms, 18 k-points, light settings) to 28 s (120 atoms, 9 k-points, spin-polarised, light settings) on 16 vCPUs, summing to 5.1 min.", "r²SCAN+rVV10 relaxation, 5 runs (60 atoms, spin-polarised): from 34 s to 73 s (both of those: 72 k-points, 2 steps) on 16 vCPUs (AMD EPYC), summing to 4.1 min.", "r²SCAN+rVV10 single point with band energies, 2 runs (60 atoms, 72 k-points, spin-polarised): 66 s (bands at 29 k-points) and 96 s (bands at 80 k-points) on 16 vCPUs (AMD EPYC).", "Together these used 3.2 vCPU-hours."]}}